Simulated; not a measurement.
{"formula": "Mg4Pd5Bi4", "space_group": "R3m", "property": "Bader charges", "method": {"name": "r²SCAN, with Bader's analysis of the density", "program": "our DFT code", "known_error": "In our tests on over 100 crystals, our DFT code's and VASP's mean charges of an element differed by 0.01 e in the median, and by about 0.3 e at most, in perchlorates, where our DFT code's match a calculation with all the electrons."}, "notes": ["Sites are numbered by element in the order of the structure's list, and are given only where an element's atoms differ by 0.05 e or more.", "A Bader charge is not an oxidation state: in a salt it's usually smaller, and in an alloy it also counts how the atoms share the space.", "Our own script averages the atoms' charges, and gives any maximum of the density on a bond between two like atoms of a non-metal or metalloid to those atoms.", "Electrons between the atoms, as in an electride, count as an atom's unless the density has a maximum there.", "The values leave out spin–orbit coupling."], "values": {"mean_charges_e": {"Mg": 1.59, "Pd": -1.12, "Bi": -0.19}, "charges_of_unlike_sites_e": {"Pd1": -1.32, "Pd2": -1.06, "Pd3": -1.12, "Pd4": -1.3, "Pd5": -0.8, "Bi1": -0.29, "Bi2": -0.31, "Bi3": 0.06, "Bi4": -0.2}, "mean_basin_volumes_Å3": {"Mg": 6.7, "Pd": 25.3, "Bi": 30.7}}, "structure": {"cell": {"a": 4.615, "c": 44.866}, "sites": [["Mg", "3a", 0, 0, 0], ["Mg", "3a", 0, 0, 0.2455], ["Mg", "3a", 0, 0, 0.4963], ["Mg", "3a", 0, 0, 0.7471], ["Pd", "3a", 0, 0, 0.0604], ["Pd", "3a", 0, 0, 0.3111], ["Pd", "3a", 0, 0, 0.5608], ["Pd", "3a", 0, 0, 0.8086], ["Pd", "3a", 0, 0, 0.934], ["Bi", "3a", 0, 0, 0.1227], ["Bi", "3a", 0, 0, 0.3735], ["Bi", "3a", 0, 0, 0.6245], ["Bi", "3a", 0, 0, 0.8705]], "relaxed_in": "r²SCAN", "starting_structure": "a calculated one from the Open Quantum Materials Database"}, "ground_state": {"method": "r²SCAN", "program": "our DFT code", "energy_above_hull_meV_per_atom": 16, "magnetic_order": "none"}, "run_times": {"this_property": ["Our DFT code, r²SCAN single point with Bader charges (13 atoms, 432 k-points): 17 s on 16 vCPUs (AMD EPYC)."]}}